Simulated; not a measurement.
{"fragment": "Al(C2H5)2(acac)", "formula": "AlC9H17O2", "abbreviations": {"acac": "acetylacetonate, C5H7O2"}, "face": "θ-CuAl₂(001)", "about": "Part of a network of reactions for the thermal atomic layer deposition of CuAl2 on itself. The slab was cut from the crystal at rev-vdW-DF2's lattice (a = 6.044, c = 4.870 Å), and is 7.1 Å thick, with its lowest 55% of atoms held and Al outermost. In rev-vdW-DF2 it had the lowest surface energy of 29 endings of 9 low-index faces that aren't polar, each in its smallest cell, at chemical potentials midway between those of the film's equilibria with its two neighbouring solids. In rev-vdW-DF2's tests of this slab with Cl, CO and an adatom, a finer k-mesh than the energies' moved an energy of adsorption by up to 0.07 eV (5.8%), a wider cell (where the site was the same) by 0.02 eV (1.8%), and more held layers by 0.10 eV (8.0%), where the percentages are of those energies' mean size. The film is taken to be this form of the crystal, though it may grow in another, or be amorphous.", "method": "Plane-wave PAW DFT. rev-vdW-DF2 made the structures and vibrations, from starts that learned potentials proposed, and r²SCAN+rVV10, optB88-vdW and RPBE are single points on those structures. optB88-vdW is close kin to rev-vdW-DF2, so their agreement shows little, and RPBE has no dispersion, so it binds large fragments too weakly. A star marks what is adsorbed. Each fragment is alone in its cell on a clean face, where a film that grows is crowded and rough. Energies are electronic, with no zero-point energy unless they say so. The slab is Al80Cu30, with its lowest 60 atoms held, in a cell of 1.83 nm² by 27.5 Å, with a dipole correction. Its k-mesh is 2×2 shifted for structures and 3×3 for energies, which are extrapolated from a Gaussian smearing of 0.2 eV. Each energy had a search for lower electronic states. rev-vdW-DF2's also tested for a magnet, and the other methods have spin only where it found one. Free molecules and solids were relaxed in rev-vdW-DF2 too, in cells and meshes of their own, and each method has one cutoff for them and the slab. Atoms count as bonded within 1.22 times the sum of their covalent radii plus 0.1 Å, and hollows of different stacking aren't told apart. Wavenumbers are with the slab held still, so by the reduced mass the stretch of a bond to one of its atoms is too low, by up to about half where that atom is much the lighter.", "search": "The learned potential PET-MAD relaxed 112 starts, which were made by docking it at random sites. It then tried 96 changes to the lowest. Another learned potential relaxed 144 more starts. DFT relaxed 4 of the proposed structures.", "known_errors": ["Against 9 binding energies of H, O and small molecules on Ru, Rh and Ir, derived from measurements, the mean absolute error was 0.33 eV (29% of the mean size) in rev-vdW-DF2, 0.49 (43%) in r²SCAN+rVV10, 0.33 (29%) in optB88-vdW and 0.29 (25%) in RPBE. In rev-vdW-DF2, all of them were too strong. RPBE's error is mostly that of NH₃ and two alkanes, which it binds too weakly or not at all. In rev-vdW-DF2, 7 differences between them of over 0.2 eV (0.61 on average) were 25% off, and 100% had the right sign. So rev-vdW-DF2 missed our pass mark (0.2 eV and 25%, with differences under 50% off and 85% right in sign). Trends between faces are barely tested. No measured case had a halogen, a precursor or a large ligand, or was on Mo or a compound.", "In all 26 whole reactions that were checked against tabulated enthalpies (of metal halides, carbonyls and RuO₄), all four methods put the way from the gaseous precursor to the film too far uphill, by a mean 1.6 to 1.9 eV a molecule (47% to 57% of the mean size). Their spread doesn't show this error, and how it's shared among the steps is unknown.", "A random 75 early fragments were searched again, about three times as hard and from another seed. In rev-vdW-DF2 that found a state over 0.1 eV lower (3% of a mean formation energy) in 6 of them, by at most 0.8 eV. The larger ones among them had had about 50 to 65 starts on PET-MAD, where later ones have 112."], "first_starts_that_became_something_else_on_PET-MAD": {"Al(C2H5)(acac)* + C2H5*": 7}, "adsorption_energy_eV": {"reaction": "Al(C2H5)2(acac)(g) → Al(C2H5)2(acac)*", "rev-vdW-DF2": -2.01, "r²SCAN+rVV10": -2.04, "optB88-vdW": -2.22, "RPBE": -0.19, "range": "2.03 eV, 126% of their mean size (0.21 eV without RPBE)", "signs": "agree"}, "formation_energy_eV": {"reaction": "Al(solid) + 9 CH4(g) + 2 H2O(g) → Al(C2H5)2(acac)* + 11.5 H2(g)", "rev-vdW-DF2": 4.22, "r²SCAN+rVV10": 5.1, "optB88-vdW": 3.63, "RPBE": 7.53, "range": "3.90 eV, 76% of their mean size (1.47 eV without RPBE)", "signs": "agree"}, "desorption": {"about": "Whole, by detailed balance with an ideal gas, assuming that every collision sticks with no barrier, on 15 sites a nm². It may react sooner. The adsorbate's atoms vibrate harmonically on a rigid slab, with imaginary modes and those under 50 cm⁻¹ raised to that, which understates the entropy of what is loosely bound.", "°C": [200, 300, 400], "rev-vdW-DF2_zero_point_change_on_adsorbing_eV": -0.02, "free_energy_of_adsorption_at_10_Pa_eV": {"rev-vdW-DF2": [-0.43, -0.09, 0.24], "r²SCAN+rVV10": [-0.45, -0.12, 0.21], "optB88-vdW": [-0.63, -0.29, 0.04]}, "log10_rate_constant_per_s": {"rev-vdW-DF2": [-0.8, 2.9, 5.5], "r²SCAN+rVV10": [-1.0, 2.7, 5.3], "optB88-vdW": [-2.9, 1.1, 4.0], "range": [2.1, 1.8, 1.5]}, "unbound_at_this_structure_or_too_weakly_bound_for_a_rate_in": ["RPBE"]}, "in_rev-vdW-DF2": {"bonded": "O to 1 Al (×2); C to 1 Al", "bonds_to_the_slab_Å": {"O21–Al(s)": [1.93], "C24–Al(s)": [2.14], "O29–Al(s)": [1.88]}, "own_bonds_Å": {"Al1–C2": 1.99, "C2–C5": 1.54, "Al1–C9": 1.98, "C9–C12": 1.54, "C16–C20": 1.49, "Al1–O21": 1.92, "C20–O21": 1.41, "C20–C22": 1.36, "C22–C24": 1.48, "C24–C25": 1.53, "Al1–O29": 1.86, "C24–O29": 1.5}, "bader_charge_e": -1.71, "bader_charges_e": {"Al1": 2.37, "C2": -0.66, "C5": 0.02, "C9": -0.64, "C12": 0.03, "C16": 0.04, "C20": 0.34, "O21": -1.43, "C22": -0.07, "C24": -0.12, "C25": 0.03, "O29": -1.41}, "work_function_eV": {"clean": 4.06, "with_it": 3.89}, "largest_move_of_a_slab_atom_Å": 0.51, "wavenumbers_cm-1": "41 46 58 74 85 95 102 121 145 155 181 185 200 203 207 217 230 243 257 270 317 327 365 383 409 475 497 548 562 565 588 626 631 707 727 824 842 867 905 914 927 938 972 979 988 1002 1009 1046 1136 1160 1169 1182 1188 1220 1275 1348 1354 1355 1363 1389 1403 1406 1416 1420 1433 1439 1444 1449 1460 1569 2844 2888 2895 2898 2911 2916 2916 2943 2948 2961 2966 2974 2979 2984 2994 3020 3057", "poses_and_their_eV_above_it_on_the_structures_mesh": [["O to 1 Al (×2); C to 1 Al", 0.0], ["O to 1 Al (×2); C to 1 Al", 0.03], ["C to 1 Al (×2); O to 1 Al", 0.09]], "structure_Å": "Al1 0.00 0.00 3.12; C2 -1.40 -1.40 2.98; H3 -1.48 -1.97 2.03; H4 -1.08 -2.18 3.70; C5 -2.79 -0.88 3.40; H6 -2.77 -0.42 4.39; H7 -3.55 -1.69 3.43; H8 -3.17 -0.12 2.70; C9 0.39 0.40 5.02; H10 1.23 1.11 5.14; H11 -0.49 0.93 5.44; C12 0.66 -0.86 5.87; H13 1.52 -1.43 5.50; H14 -0.20 -1.55 5.85; H15 0.86 -0.62 6.93; C16 0.30 3.74 3.31; H17 -0.16 3.46 4.27; H18 -0.47 4.27 2.72; H19 1.13 4.42 3.50; C20 0.75 2.50 2.60; O21 -0.31 1.66 2.21; C22 2.03 2.04 2.62; H23 2.78 2.72 3.04; C24 2.58 0.73 2.21; C25 3.61 0.18 3.19; H26 4.05 -0.75 2.80; H27 4.44 0.90 3.32; H28 3.17 -0.02 4.18; O29 1.50 -0.29 2.06; Al(s) -0.74 1.56 0.33; Al(s) 3.51 1.18 0.33; Al(s) 1.43 -0.83 0.26"}, "run_times": ["a search for a fragment's poses with the learned potential PET-MAD (139 atoms): 1,587 s on 16 vCPUs (AMD EPYC).", "relaxations with a learned potential, and not DFT (139 atoms): 46 s on one shared H100.", "rev-vdW-DF2 relaxation of a slab, 5 runs (110 to 139 atoms): 31 to 606 s each on 16 vCPUs (AMD EPYC).", "rev-vdW-DF2 single point on a slab, with a search for lower electronic states, 3 runs (110 to 139 atoms): 26 to 606 s each on 16 vCPUs (AMD EPYC).", "r²SCAN+rVV10 single point on a slab, with a search for lower electronic states, 2 runs (110 to 139 atoms): 165 to 328 s each on 16 vCPUs (AMD EPYC).", "optB88-vdW single point on a slab, with a search for lower electronic states, 2 runs (110 to 139 atoms): 61 to 144 s each on 16 vCPUs (AMD EPYC).", "RPBE single point on a slab, with a search for lower electronic states, 2 runs (110 to 139 atoms): 47 to 93 s each on 16 vCPUs (AMD EPYC).", "rev-vdW-DF2 force constants of an adsorbate by finite differences in the DFT code, 5 runs (139 atoms): 1,007 to 1,725 s each on 16 vCPUs (AMD EPYC)."]}